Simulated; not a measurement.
{"formula": "Ca2Rh2AsP", "space_group": "Pmc2_1", "property": "optical response and colour of a metal", "method": {"name": "r²SCAN", "program": "dft", "known_error": "In our tests on 21 metals, its reflectance near 633 nm missed the measured one by 4 percentage points in the median, but by 19 to 28 in copper, TiN and AuAl₂, and in an earlier test by 38 in VN."}, "notes": ["The spectrum is that of independent particles, without local fields or spin–orbit coupling. The free electrons' damping isn't calculated, but taken as 0.1 eV. The transitions between bands are smeared by 0.1 eV, and their lifetimes, which would smooth peaks and dips, are left out.", "A reflectance is a flat surface's at normal incidence, and the colour is that of its mirror reflection in daylight. They and ε are means over polarisations. The film is free-standing and has that mean ε, and the sunlight is AM1.5G. The sphere is far smaller than the wavelength, and a value for a range is a mean over photon energy.", "The lowest plasmon is taken as the first energy at which ε₁ rises through zero with an ε₂ under 2, or under 5 if that zero is sharp. The strongest peak of energy loss can lie far higher. Over 8 eV ε₁ often grazes zero, so the plasmon can be many eV wide, and another zero could have counted. Its energy hasn't been tested against measurement."], "structure": {"cell": {"a": 4.337, "b": 8.231, "c": 6.737}, "sites": [["Ca", "2a", 0, 0.0995, 0], ["Ca", "2a", 0, 0.3715, 0.4552], ["Rh", "2b", 0.5, 0.1611, 0.6966], ["Rh", "2b", 0.5, 0.3528, 0.0778], ["As", "2b", 0.5, 0.125, 0.3288], ["P", "2b", 0.5, 0.4219, 0.7599]], "relaxed_in": "r²SCAN", "starting_structure": "a calculated one, made by putting other elements into a structure from the Materials Project or the Crystallography Open Database and relaxing it with the learned potential PET-OMat"}, "values": {"unscreened_plasma_energy_of_free_electrons_eV": 3.05, "least_unscreened_plasma_energy_over_polarisations_eV": 1.83, "polarisation_of_plasmon_and_onset": "along b", "lowest_plasmon_eV": 16.08, "interband_onset_eV": null, "reflectance_percent": {"450 nm": 50, "550 nm": 49, "633 nm": 43, "650 nm": 43}, "permittivity_at_633_nm": {"ε1": 6.4, "ε2": 14}, "interband_ε2": {"0.5 eV": 23, "0.75 eV": 18, "1 eV": 9.5, "1.25 eV": 12, "1.5 eV": 15, "2 eV": 14, "3 eV": 10, "5 eV": 5.6}, "colour_CIELAB": {"L*": 75, "a*": -3, "b*": -1, "C*": 3}, "sunlight_absorbed_by_an_opaque_piece_percent": 54, "daylight_through_a_10_nm_film_percent": 30, "width_of_hyperbolic_range_eV": 0.07, "absorption_of_a_small_sphere_in_water_um2_per_um3": {"400 to 700 nm": 16, "700 to 1350 nm": 5.2}, "mean_interband_ε2_from_800_to_2500_nm": 15}, "ground_state": {"method": "r²SCAN", "program": "dft", "energy_above_hull_meV_per_atom": 50, "magnetic_order": "none"}, "notes_on_the_results": {"notes": ["The free electrons' plasma energy is 3.05 eV (1.8 along a, 4.0 along b and 3.0 along c). The plasmon is given for light polarised along b, where the crystal conducts best. That polarisation's ε₁ first rises through zero at 1.82 eV, but with an ε₂ of 13 that is too damped to count as a plasmon. The lowest zero that is sharp, or has little loss, is the plasmon at 16.08 eV.", "Up to 8 eV, the mean ε₂ of the transitions between bands has a local peak of 15 at 2.2 eV. For light polarised along b, the ε₂ of the transitions between bands is already over 1 at 0.3 eV, the lowest energy that is looked at, so no onset is given. A clear window, in which it stays under 1 just above the plasmon, is looked for only where the plasmon lies under 5 eV.", "At 633 nm, by axis, ε is 12 + 2.7i along a, 2.4 + 13i along b and 4.7 + 25i along c. Depending on the polarisation, it reflects 31% along a, 44% along b and 55% along c, a contrast of 24 points.", "Between 0.5 and 5 eV, a small sphere of it in water absorbs with its most prominent peak at 3.69 eV, where its cross-section for each volume is 55 μm² per μm³ and ε is −1.5 + 5.0i for the polarisation that absorbs most. The sphere's plasmon needs ε₁ near −3.5 and a small ε₂.", "From 0.92 eV to 0.99 eV the crystal is hyperbolic: ε₁ is negative for one polarisation and positive for another, and in both larger in size than ε₂. The loss matters least at 0.96 eV, where ε is 5.4 + 1.6i along a, −22 + 20i along b and 4.9 + 12i along c. Its lower end is set by the negative ε₁, and just beyond it ε is −26 + 27i along b. Its upper end is set by the negative ε₁, and just beyond it ε is −17 + 17i along b."]}, "run_times": {"this_property": ["r²SCAN single point with independent-particle optics (12 atoms, 240 k-points, 60-point k-mesh for the optics, 186 bands, k·p interpolation between the k-points): 79 s on 4 vCPUs (AMD EPYC)."]}}